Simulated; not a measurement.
{"formula": "PdAg3", "space_group": "Pmmn", "property": "relaxed structure and formation energy", "method": {"name": "r²SCAN", "program": "dft", "known_error": "On alloys and other crystals with few anions or none in our tests, it missed measured formation enthalpies by 0.05 eV per atom and volumes by 1.5% on average. Its competing phases and elements may have used any of our builds. Put on one zero, their energies agreed within 0.13 meV per atom in nine of ten, but about one magnetic run in fifty ended in another state."}, "notes": ["A learned potential took the relaxation's first steps, and DFT finished it. No distortion of lower symmetry was looked for, except any that an order of spins or orbitals brings, so the crystal may be unstable against one.", "The hull is built from a list of measured and predicted phases of these elements, in the same method. Most of those were relaxed by a learned potential and then loosely by DFT, which in a few left the potential's cell as it was.", "In our tests the cohesive energies of 22 transition metals missed by 0.4 eV per atom on average, and a compound carries its elements' errors in proportion.", "The states at the Fermi level are averaged over about 0.1 eV.", "A label such as Ag1 counts that element's sites, in the structure's order.", "The formation energy is relative to fcc Pd (ferromagnetic in r²SCAN, unlike the real metal; the moments lower that metal by about 10 meV per Pd atom) and fcc Ag."], "values": {"formation_energy_eV_per_atom": -0.065, "energy_above_hull_meV_per_atom": 10, "cohesive_energy_eV_per_atom": 3.24, "band_gap_eV": 0.0, "states_at_fermi_level_per_eV_per_atom": 0.25, "unenhanced_sommerfeld_coefficient_mJ_per_K2_per_mol_of_atoms": 0.58, "density_g_per_cm3": 10.73, "volume_Å3_per_atom": 16.63, "magnetic_order": "none", "dimensions_of_bonding": 3, "is_polar": false, "nearest_neighbours_Å": {"Ag–Ag": 2.83, "Pd–Ag": 2.85}, "neighbours": {"Pd": "12 Ag at 2.85 to 2.88 Å [anticuboctahedron]", "Ag1": "8 Ag (2 at 2.83 and 6 at 2.87 Å) and 4 Pd (2 at 2.87 and 2 at 2.88 Å) [anticuboctahedron]", "Ag2": "8 Ag at 2.83 to 2.89 Å and 4 Pd (2 at 2.85 and 2 at 2.86 Å) [anticuboctahedron]"}, "lowest_mixture_of_other_formulas": [{"formula": "Pd3Ag8", "space_group": "C2/m", "share_of_atoms": 0.786, "formation_energy_eV_per_atom": -0.075, "structure_is_from": "Alexandria"}, {"formula": "PdAg5", "space_group": "Cmmm", "share_of_atoms": 0.214, "formation_energy_eV_per_atom": -0.052, "structure_is_from": "Alexandria"}], "energy_above_that_mixture_meV_per_atom": 5}, "structure": {"origin_choice": 2, "cell": {"a": 4.697, "b": 5.753, "c": 4.923}, "sites": [["Pd", "2a", 0.25, 0.25, 0.1707], ["Ag", "2b", 0.25, 0.75, 0.1653], ["Ag", "4e", 0.25, 0.5003, 0.6702]], "relaxed_in": "r²SCAN", "before_relaxation": {"source": "a calculated one from the Open Quantum Materials Database", "space_group": "Pmmn", "origin_choice": 2, "cell": {"a": 4.728, "b": 5.794, "c": 4.946}, "sites": [["Pd", "2a", 0.25, 0.25, 0.1714], ["Ag", "2b", 0.25, 0.75, 0.1658], ["Ag", "4e", 0.25, 0.5003, 0.6709]]}}, "notes_on_the_results": {"notes": ["The crystal lies 10 meV per atom above another structure of this formula, one built by analogy with a form of PdCu₃, in space group P4/mmm. That structure has a formation energy of −0.075 eV per atom and 16.6 Å³ per atom, and is listed with 28 atoms in its primitive cell. On its own mesh of k-points, that structure's gap is zero in r²SCAN.", "No lower state came from starting with parallel spins."]}, "run_times": {"relaxation_and_ground_state": ["The learned potential PET-MAD, first guess at the structure, which DFT may not use (8 atoms): 10 s on 4 vCPUs (AMD EPYC).", "r²SCAN single point, 5 runs (8 atoms): from 18 s (240 k-points, spin-polarised, light settings) to 49 s (672 k-points) on 4 vCPUs (Intel Xeon), summing to 2.5 min.", "r²SCAN relaxation, 2 runs (8 atoms): 11 s (300 k-points, 5 steps) and 18 s (672 k-points, 4 steps) on 16 vCPUs (Intel Xeon).", "r²SCAN single point with band energies (8 atoms, 336 k-points, bands at 300 k-points): 14 s on 16 vCPUs (Intel Xeon).", "Together these used 22 vCPU-minutes."]}}